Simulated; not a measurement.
{"formula": "SrGeS3", "space_group": "C2/m", "property": "dielectric response", "method": {"name": "r²SCAN perturbation theory for the field, and r²SCAN+rVV10 finite displacements for the vibrations, at 0 K", "program": "dft", "known_error": "In our tests against measurements, in r²SCAN, electronic permittivities of main-group and closed-shell compounds were typically 4% too high (65 crystals), and static ones under 20 were 4% off (85, mostly measured at room temperature)."}, "notes": ["The indices and the reflectance, at normal incidence, hold well below the gap and above the vibrations, and the polarisability is by Clausius and Mossotti's relation. A single permittivity is a mean over directions, and the single index and the reflectance follow from the mean electronic permittivity. The principal indices are listed lowest first, and the birefringence is their spread.", "Tensors have x along a and y in the plane of a and b, and a Born tensor is that of the atom at its site's listed position, with a row for each direction of the field. An element's sites are numbered in the structure's order.", "The listed frequencies are harmonic, at Γ and transverse, with each degenerate set given once. Stability away from Γ wasn't calculated.", "The remaining notes are on the crystal's structure and ground state.", "The gap in r²SCAN+rVV10 is typically 20 to 30% too narrow, by our tests."], "values": {"static_permittivity": 11.1, "electronic_permittivity": 5.08, "ionic_permittivity": 5.97, "refractive_index": 2.25, "principal_refractive_indices": [2.133, 2.296, 2.331], "birefringence": 0.198, "reflectance_below_the_gap": 0.149, "electronic_polarisability_Å3_per_formula_unit": 16.5, "static_permittivity_tensor": [[12.9, 0, 0.48], [0, 12.1, 0], [0.48, 0, 8.2]], "electronic_permittivity_tensor": [[5.22, 0, 0.37], [0, 5.27, 0], [0.37, 0, 4.76]], "born_charges_e": [{"site": "Sr", "mean": 2.73, "tensor": [[2.66, 0, 0.06], [0, 2.85, 0], [-0.03, 0, 2.68]]}, {"site": "Ge", "mean": 2.7, "tensor": [[2.76, 0, 0.65], [0, 3.26, 0], [0.67, 0, 2.07]]}, {"site": "S1", "mean": -1.54, "tensor": [[-1.6, 0, 0.39], [0, -1.91, 0], [0.38, 0, -1.11]]}, {"site": "S2", "mean": -1.94, "tensor": [[-1.91, 0.57, -0.55], [0.71, -2.1, 0.4], [-0.51, 0.25, -1.82]]}], "infrared_active_frequencies_cm-1": [91, 106, 111, 142, 149, 167, 174, 219, 340, 368, 391, 443], "permittivity_that_each_adds": [1.85, 0.43, 1.12, 0.27, 0.16, 0.55, 0.52, 0.17, 0.24, 0.14, 0.2, 0.32], "other_optical_frequencies_cm-1": [71, 76, 87, 94, 104, 162, 173, 177, 178, 210, 237, 320, 380, 423, 442], "highest_polar_longitudinal_frequency_cm-1": 483}, "structure": {"cell": {"a": 11.668, "b": 9.028, "c": 4.565, "beta": 91.8}, "sites": [["Sr", "4i", 0.2101, 0, 0.7528], ["Ge", "4g", 0, 0.3251, 0], ["S", "4i", 0.398, 0, 0.2403], ["S", "8j", 0.1315, 0.2057, 0.2456]], "relaxed_in": "r²SCAN+rVV10", "starting_structure": "a calculated one from the Alexandria database"}, "ground_state": {"method": "r²SCAN+rVV10", "program": "dft", "energy_above_hull_meV_per_atom": 37, "magnetic_order": "none"}, "notes_on_the_results": {"notes": ["Of the 5.97 that the ions add to the mean permittivity, 1.85 comes from the vibration at 91 cm⁻¹ (kinetic energy 59% S and 37% Sr), 1.12 from that at 111 cm⁻¹ (63% Sr, 19% S and 18% Ge) and 0.55 from that at 167 cm⁻¹ (91% S). The polar vibrations' mean frequency, weighted by what each adds and taken over inverse squares, is 120 cm⁻¹.", "The lowest optical vibration's kinetic energy is 67% S and 26% Ge, and the highest one's 64% S and 36% Ge.", "The structure's symmetry forbids piezoelectricity."]}, "run_times": {"this_property": ["r²SCAN+rVV10 finite-difference Γ-point phonons with their ground state (10 atoms, 72 k-points): 66 s on 16 vCPUs (Intel Xeon).", "r²SCAN DFPT permittivity and Born charges with their ground state (10 atoms, 72 k-points, further k-points of its own for the field's response): 23 s on 16 vCPUs (Intel Xeon).", "Together these used 24 vCPU-minutes."]}}